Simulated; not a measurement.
{"formula": "KTlMg2F6", "space_group": "P4/mmm", "property": "effective masses", "method": {"name": "r²SCAN without spin–orbit coupling or phonons, as the bare bands' conductivity masses, averaged over each edge's carriers at 300 K", "program": "The DFT code and BoltzTraP2 26.3.1", "known_error": "Without spin–orbit coupling, masses in compounds of Tl, Pb, Bi, Po or At can be far off, and in our tests on two lead chalcogenides were about four times the measured ones or more."}, "notes": ["A carrier's mass is the harmonic mean over directions.", "The distance to the next band is the least at one k-point, among the states within 0.1 eV of the edge.", "Spin–orbit coupling on its heavy atoms can change the masses markedly.", "Values are capped at 50 mₑ. A heavier mass is only rough, and the interpolation's noise can make it far too light.", "The remaining notes are on the crystal's structure and ground state.", "Without spin–orbit coupling, the gap in r²SCAN of a halide of Tl or Pb is typically about 10% too narrow.", "With spin–orbit coupling a gap in r²SCAN is usually too narrow, so it needn't be nearer the real one than the gap without."], "structure": {"cell": {"a": 4.03, "c": 8.068}, "sites": [["K", "1a", 0, 0, 0], ["Tl", "1b", 0, 0, 0.5], ["Mg", "2h", 0.5, 0.5, 0.2462], ["F", "1c", 0.5, 0.5, 0], ["F", "1d", 0.5, 0.5, 0.5], ["F", "4i", 0, 0.5, 0.2416]], "relaxed_in": "r²SCAN", "starting_structure": "a calculated one, made by putting other elements into a structure from the Materials Project or the Crystallography Open Database and relaxing it with the learned potential PET-OMat"}, "values": {"electron_mass_mₑ": 0.68, "electron_masses_by_direction_mₑ": {"in the ab plane": 0.46, "along c": "over 50"}, "electron_density_of_states_mass_mₑ": 2.4, "effective_density_of_conduction_states_at_300_K_per_cm3": 9.4e+19, "conduction_bottom_at": "X", "distance_to_the_next_conduction_band_eV": 1.5, "hole_mass_mₑ": 1.5, "hole_masses_by_direction_mₑ": {"in the ab plane": 1.0, "along c": "over 50"}, "hole_density_of_states_mass_mₑ": 4.7, "effective_density_of_valence_states_at_300_K_per_cm3": 2.5e+20, "valence_top_at": "R", "distance_to_the_next_valence_band_eV": 1.9}, "ground_state": {"method": "r²SCAN", "program": "dft", "energy_above_hull_meV_per_atom": 0, "magnetic_order": "none"}, "notes_on_the_results": {"notes": ["Electrons, whose edge lies at X: 0.46 mₑ in the ab plane and 67 along c, with a harmonic mean of 0.68. Their density-of-states mass, with all bands and valleys, is 2.41 mₑ. At the edge's own wavevector, the next band lies 1.83 eV higher. Among the states within 0.1 eV of the edge, that vertical distance falls to about 1.50 eV.", "The valence band comes within 0.02 eV of its top at X too.", "Holes, whose edge lies at R: 1.02 mₑ in the ab plane and 1300 along c, with a harmonic mean of 1.53. Their band comes within 0.02 eV of that edge at X, where the gap counts as direct. Their density-of-states mass, with all bands and valleys, is 4.66 mₑ. At the edge's own wavevector, the next band lies 2.19 eV lower. Among the states within 0.1 eV of the edge, that vertical distance falls to about 1.90 eV."]}, "run_times": {"this_property": ["r²SCAN single point with band energies, 2 runs (10 atoms, 64 k-points): 12 s (bands at 50 k-points) and 19 s (bands at 105 k-points) on 4 vCPUs (Intel Xeon).", "r²SCAN single point with band energies, 4 runs (10 atoms, 64 k-points): from 3 s (bands at 250 k-points) to 5 s (bands at 320 k-points) on 16 vCPUs (AMD EPYC), summing to 17 s.", "BoltzTraP2, band interpolation and Boltzmann transport (10 atoms, 2 bands, 638 irreducible k-points): 29 s on 4 vCPUs (Intel Xeon).", "Together these used 8.5 vCPU-minutes."]}}